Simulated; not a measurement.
{"step": "NH3* + F* → NH2* + HF*", "face": "δ-Ni₂Si(100)", "about": "Part of a network of reactions for the thermal atomic layer deposition of Ni2Si on itself. The slab was cut from the crystal at rev-vdW-DF2's lattice (a = 5.016, b = 3.715, c = 7.040 Å), and is 6.9 Å thick, with its lowest 44% of atoms held and Ni outermost. In rev-vdW-DF2 it had the lowest surface energy, by only 1 to 3%, of 57 endings of 9 low-index faces that aren't polar, each in its smallest cell, at chemical potentials midway between those of the film's equilibria with its two neighbouring solids. In rev-vdW-DF2's tests of this slab with Cl, CO and an adatom, a finer k-mesh than the energies' moved an energy of adsorption by up to 0.007 eV (0.5%), a wider cell (where the site was the same) by 0.009 eV (0.7%), and more held layers by 0.07 eV (5.0%), where the percentages are of those energies' mean size. The film is taken to be this form of the crystal, though it may grow in another, or be amorphous.", "method": "Plane-wave PAW DFT in our DFT code. rev-vdW-DF2 made the structures and vibrations, from starts that learned potentials proposed, and r²SCAN+rVV10, optB88-vdW and RPBE are single points on those structures. optB88-vdW is close kin to rev-vdW-DF2, so their agreement shows little, and RPBE has no dispersion, so it binds large fragments too weakly. A star marks what is adsorbed. Each fragment is alone in its cell on a clean face, where a film that grows is crowded and rough. Energies are electronic, with no zero-point energy unless they say so. The slab is Ni48Si24, with its lowest 32 atoms held, in a cell of 1.05 nm² by 22.5 Å, with a dipole correction. Its k-mesh is 2×2 shifted for structures and 3×3 for energies, which are extrapolated from a Gaussian smearing of 0.2 eV. Each energy had a search for lower electronic states. rev-vdW-DF2's also tested for a magnet, and the other methods have spin only where it found one. Wavenumbers are with the slab held still, so by the reduced mass the stretch of a bond to one of its atoms is too low, by up to about half where that atom is much the lighter. Reactants and products are each at their lowest found, and apart, from runs that aren't among those timed here. Atoms count as bonded within 1.22 times the sum of their covalent radii plus 0.1 Å, and hollows of different stacking aren't told apart.", "search": "The learned potential PET-MAD began 18 scans and 40 guesses with the bonds half made, and refined the lowest, which it also tried at 24 other places. Another learned potential climbed from 32 copies of the lowest tops. DFT tried 4 of the lowest paths, and a lower one may exist. Moves between sites and conformers are taken to be faster than the step. One calculator jumped between all these structures, which is the likely cause of any warning on its trajectory's energy.", "known_errors": ["Against 15 barriers of small molecules on Ru, Rh, Ir and NiAl, derived from measurements (three are those of functionals that match molecular beams, one of them RPBE), the mean absolute error was 0.41 eV (46% of the mean size) in rev-vdW-DF2, 0.50 (55%) in r²SCAN+rVV10, 0.35 (39%) in optB88-vdW and 0.16 (18%) in RPBE. On average rev-vdW-DF2 put the 7 from the gas 0.56 eV (77%) too low, the 5 splittings on the surface 0.29 eV (31%) too low and the 3 recombinations 0.28 eV (22%) too high. In rev-vdW-DF2, 29 differences between them of over 0.2 eV (0.87 on average) were 58% off, and 86% had the right sign. So rev-vdW-DF2 missed our pass mark (0.2 eV and 25%, with differences under 50% off and 85% right in sign). RPBE met it. Trends between faces are barely tested. No measured case had a halogen, a precursor or a large ligand, or was on Mo or a silicide.", "A random 162 steps were searched again on PET-MAD alone, about three times as hard and from another seed. In rev-vdW-DF2 its top was over 0.1 eV lower (about 14% of a typical barrier) in 24, and that much higher in 11. Only 10 of the lower ones were converged saddles that lead to the products, and those were at most 0.5 eV lower.", "As a test of the program alone, VASP made r²SCAN+rVV10 single points on the same structures for 1099 steps of smaller fragments without spin. Its barriers differed from our DFT code's by a mean 0.004 eV (0.6% of their mean size), and by at most 0.03."], "outcome": "The top is a saddle that was converged on DFT's forces, with a negative curvature along its mode. DFT relaxations from its two sides gave the structures before and after it. Those could stop at 0.05 eV/Å, so either may be a shelf and no true minimum.", "top_above_the_reactants_eV": {"rev-vdW-DF2": 1.14, "r²SCAN+rVV10": 1.11, "optB88-vdW": 1.2, "RPBE": 1.22, "range": "0.11 eV, 9% of their mean size (0.09 eV without RPBE)"}, "reaction_energy_eV": {"rev-vdW-DF2": 0.96, "r²SCAN+rVV10": 0.95, "optB88-vdW": 1.04, "RPBE": 1.03, "range": "0.09 eV, 9% of their mean size (0.09 eV without RPBE)", "signs": "agree"}, "rates": {"about": "By transition-state theory, at kT/h over the highest in free energy of the top and the two sides, with no tunnelling, diffusion or count of equivalent paths. Where two fragments meet, a constant is per site, and is to be multiplied by both coverages. The adsorbate's atoms vibrate harmonically on a rigid slab, with imaginary modes and those under 50 cm⁻¹ raised to that, which understates the entropy of what is loosely bound.", "°C": [200, 300, 400], "forward": {"rev-vdW-DF2_zero_point_change_to_the_top_eV": -0.09, "rev-vdW-DF2_prefactor_over_the_top_at_300_°C_per_s": "3.1e+12", "log10_rate_constant_per_s": {"rev-vdW-DF2": [1.2, 3.2, 4.7], "r²SCAN+rVV10": [1.6, 3.5, 4.9], "optB88-vdW": [0.6, 2.7, 4.2], "RPBE": [0.4, 2.5, 4.1], "range": [1.2, 1.0, 0.8], "range_without_RPBE": [1.0, 0.8, 0.7]}}, "backward": {"rev-vdW-DF2_zero_point_change_to_the_top_eV": -0.01, "rev-vdW-DF2_prefactor_over_the_top_at_300_°C_per_s": "7.7e+12", "log10_rate_constant_per_s": {"rev-vdW-DF2": [11.0, 11.4, 11.7], "r²SCAN+rVV10": [11.3, 11.6, 11.8], "optB88-vdW": [11.3, 11.6, 11.8], "RPBE": [10.9, 11.3, 11.6], "range": [0.4, 0.3, 0.2], "range_without_RPBE": [0.3, 0.2, 0.1]}}}, "in_rev-vdW-DF2": {"apart": {"NH3*": "N to 1 Ni", "F*": "F to 1 Si", "HF*": "no bond to the slab", "NH2*": "N to 1 Ni and 1 Si"}, "along_the_path": {"before": {"eV_against_the_top_on_the_structures_mesh": -0.41, "parting_N1–H4_Å": 1.08, "forming_H4–F5_Å": 1.49, "bonded": "N to 1 Si; F to 1 Ni"}, "top": {"eV_against_the_top_on_the_structures_mesh": 0.0, "parting_N1–H4_Å": 2.5, "forming_H4–F5_Å": 0.94, "bonded": "N to 1 Ni and 1 Si"}, "after": {"eV_against_the_top_on_the_structures_mesh": -0.16, "parting_N1–H4_Å": 3.49, "forming_H4–F5_Å": 0.96, "bonded": "N to 1 Ni and 1 Si"}}, "at_the_top": {"bonds_to_the_slab_Å": {"N1–Si(s)": [1.82], "N1–Ni(s)": [2.04]}, "own_bonds_Å": {"N1–H2": 1.02, "N1–H3": 1.02, "H4–F5": 0.94}, "bader_charge_e": -0.66, "bader_charges_e": {"N1": -1.4, "H2": 0.39, "H3": 0.38, "H4": 0.69, "F5": -0.71}, "work_function_eV": {"clean": 4.95, "with_it": 4.45}, "d_band_centre_of_the_bonded_atoms_when_clean_eV": -1.63, "largest_move_of_a_slab_atom_Å": 0.12, "wavenumbers_cm-1": "264i 53 91 137 147 310 384 516 661 674 737 1485 3347 3454 3731", "structure_Å": "N1 0.00 0.00 0.88; H2 -0.64 0.52 1.49; H3 0.53 -0.71 1.40; H4 1.90 1.10 2.08; F5 2.13 2.00 2.26; Si(s) 0.71 0.81 -0.59; Ni(s) -0.97 -0.94 -0.64"}}, "run_times": ["a search for a fragment's poses with the learned potential PET-MAD (76 atoms): 81 s on 16 vCPUs (AMD EPYC).", "a search for a step's saddles with the learned potential PET-MAD (77 atoms): 1,275 s on 16 vCPUs (AMD EPYC).", "rev-vdW-DF2 search for a saddle and its ends in our DFT code, with the learned potential PET-MAD choosing the steps, 2 runs (77 atoms): 351 to 463 s each on 16 vCPUs (AMD EPYC).", "rev-vdW-DF2 relaxation of a slab in our DFT code (72 atoms): 23 s on 16 vCPUs (AMD EPYC).", "rev-vdW-DF2 single point on a slab in our DFT code, with a search for lower electronic states, 3 runs (72 to 77 atoms): 21 to 394 s each on 16 vCPUs (AMD EPYC).", "r²SCAN+rVV10 single point on a slab in our DFT code, with a search for lower electronic states, 2 runs (72 to 77 atoms): 89 to 334 s each on 16 vCPUs (AMD EPYC, Intel Xeon).", "optB88-vdW single point on a slab in our DFT code, with a search for lower electronic states, 2 runs (72 to 77 atoms): 32 to 113 s each on 16 vCPUs (AMD EPYC, Intel Xeon).", "RPBE single point on a slab in our DFT code, with a search for lower electronic states, 2 runs (72 to 77 atoms): 26 to 52 s each on 16 vCPUs (AMD EPYC, Intel Xeon).", "searches for saddles and their ends with a learned potential, and not DFT (77 atoms): 20 s on one shared H100.", "rev-vdW-DF2 force constants of an adsorbate by finite differences in our DFT code (77 atoms): 959 s on 16 vCPUs (Intel Xeon)."]}